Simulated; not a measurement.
{"film": "amorphous In–Zn oxide (In:Zn = 2:1)", "defect": "one H in an oxygen vacancy", "method": "Plane-wave PAW DFT in VASP 6.6.1, with the potentials In_d, Ga_d_GW, Zn, O and H, at 450 eV, in a periodic amorphous cell of about 72 metal atoms, made self-consistent at the one k-point (¼, ¼, ¼). Each run begins with a rough one in PBEsol, which in a charged cell gives a BRMIX warning, as it starts from neutral atoms. Every run is a single point at a structure that r²SCAN relaxed in our DFT code, in a cell that a learned potential had quenched. A defect's structure is a minimum from a search about one site. It needn't be the lowest there, nor its charge the stable one. The cell has one defect for about 100 O, and a uniform background cancels any charge. Its O are matched to the perfect film's by the least movement, which also names any vacant site, and a distance from the defect is from the nearest of that site and its H. r²SCAN and LAK are meta-GGAs, and HSE06 is a screened hybrid. A shift is a core electron's binding energy, as XPS sees it, less its element's mean in the perfect cell. An initial-state shift has no hole, and is that of the depth of r²SCAN's 1s level, for the metals too. A shift with the hole comes from the cost in total energy of taking an electron from one atom's O 1s, In 3d, Ga 2p or Zn 2p shell and out of the cell, while the valence electrons relax, without spin, and the atoms and the other core electrons are held. That cost less the 1s level's depth is set against its mean over eight O, or two atoms of that metal, drawn at random from the perfect cell, and the difference is added to the initial-state shift. A defect's cell is aligned with the perfect one on the levels of the half of the atoms that lie furthest from the defect. The atoms described are any hydroxyl's O, the nearest metal to any H on metal and, where electrons are trapped, the nearby metal or pair of metals whose spheres gain most s electrons in r²SCAN. Beside an H, those must also match the metals that hold the electrons in our DFT code. If that leaves no O or no metal, the most changed one is added, which is that within 4 Å whose 1s level the defect moves most, up or down. In, Ga and Zn count as bonded to O within 2.65, 2.35 and 2.5 Å, and to H within 2.45, 2.2 and 2.25, and H to O within 1.3.", "film's_making": "The film is modelled by 8 cubic, periodic and stoichiometric cells of 168 atoms, with no surface and no hydrogen of their own. A learned potential cooled each from a melt, at 30 K/ps from 1,900 to 700 K, at no pressure. Most compositions were cooled more slowly, but those like this one then tend to crystallise. r²SCAN relaxed the cells to zero pressure, though a cube keeps a shear stress of about 1 GPa, and aged them: it put a vacancy (neutral, and +2) or a proton at each O, or a hydride beside each metal atom, relaxed, undid that and relaxed again, and kept any form that was over 0.04 eV lower with no O–O or metal–metal bond. A wider search can still find lower ones. A sputtered or ALD film isn't made so, and its structure may differ.", "known_errors": "An initial-state shift can have the wrong sign beside a defect: in our first 450 or so defects, r²SCAN's hole added 0.4 to 1.0 eV at a hydroxyl, and took 0.3 to 1.0 eV from a metal with trapped electrons, 0.2 ± 0.1 from a hydride's metal and 0.1 ± 0.2 from an O beside a vacancy. Beside a charged defect that was alone, with no free carriers, the shifts would be roughly 0.2 eV higher for each positive charge and lower for each negative one, which can be 100% of them, and that isn't added. The few drawn atoms leave the zero of the shifts with a hole unsure by about 0.04 eV, or 8% of a shift of 0.5 eV. In five defects' cells, a cutoff of 600 eV or four k-points moved r²SCAN's shifts by at most 0.01 eV, or 2% of their mean size. Between gases, such shifts were within about 5% of those of PySCF with all electrons, though each metal had only two or three gases. No larger cell was tried, and no second code has repeated a film.", "lab_check": "Against hydroxyls' measured O 1s shifts in eight crystalline hydroxides and oxyhydroxides, r²SCAN's were 14% (0.16 eV) off on average, mostly too small, which passes our bar of 25%. LAK's and HSE06's were 12% off. In amorphous InGaZnO₄, ZnGa₂O₄ and ZnAl₂O₄, seven separations of O 1s from a metal's line, less the same in that metal's own oxide, were 92% (0.23 eV) off in r²SCAN, which misses that bar, though the sources themselves scatter by 0.1 to 0.3 eV. The shifts of metal–metal bonds in GaSe and InSe had the right sign and were 33% too small, but are too few for a test. No shift at a vacancy or a hydride was checked.", "series": "XPS shifts: single H atoms in oxygen vacancies in amorphous In–Zn oxide (In:Zn = 2:1)", "cell": {"name": "cell 5, site 141", "atoms_with_no_defect": "In48 Zn24 O96", "side_Å": 12.98, "film's_density_g/cm³": 6.48}, "charge": "−1", "hydrogen_is": "H on metal", "metals_about_the_vacant_site_in_the_perfect_film": "In2Zn2", "atoms_within_4_Å_of_the_defect_or_described_below,_by_their_numbers_in_this_cell,_xyz_in_Å": "the vacant site: -0.27 0.01 0.72; H 167: 0.00 0.00 0.00; Zn 67: -0.86 0.12 -1.37; Zn 54: 1.20 -1.15 -0.16; O 144: -1.44 1.66 1.34; In 13: -2.03 -0.52 2.38; In 45: 0.51 1.45 2.60; O 78: -0.26 -0.32 3.41; O 84: -2.10 -1.42 -1.05; O 153: 2.55 -0.11 -1.09; O 141: 1.57 -1.93 1.58; O 119: 2.33 0.91 1.83; O 95: 0.57 -2.96 -0.99; O 114: -0.01 0.07 -3.21; In 42: -0.32 3.23 0.39; O 163: -2.01 1.58 -2.02; O 105: -3.84 -0.45 1.47; O 134: -1.24 -3.53 1.14; In 9: 3.46 1.35 0.10; Zn 57: 1.22 -1.67 3.76; In 24: 2.12 0.29 -3.27; O 136: -2.82 1.15 3.52; In 35: -1.63 -3.49 -0.94", "about_this_form": ["This form is a minimum in r²SCAN, but not in HSE06. Relaxing it in HSE06 in our DFT code led to another structure, with a move of 0.7 Å. All values here, HSE06's included, are at r²SCAN's structure.", "A wider search in r²SCAN has since found a lower form at this site and charge.", "In r²SCAN this form's highest filled level lies over the conduction edge or within 0.3 eV of it, so in a larger cell the band may take its electrons.", "Its H is bonded as at charge +1, and metals nearby trap the two further electrons. Except in Ga-rich films with no In, such forms nearly always lie over their site's form at +1 in HSE06, even with the Fermi level at the conduction edge.", "The film doesn't go back once this defect is undone, so its changes include a lasting rearrangement."], "atoms": [{"line": "O 1s of atom 134", "is": "the most changed O within 4 Å", "neighbours_(and_how_many_O_each_metal_has)": "In at 2.06 Å (6 O), In at 2.09 Å (6 O), In at 2.12 Å (6 O)", "from_the_defect_Å": 3.69, "in_the_perfect_film": "In at 2.14 Å (5 O), In at 2.16 Å (6 O), In at 2.17 Å (5 O), In at 2.17 Å (6 O)", "moved_from_there_Å": 0.32, "initial-state_shift_in_r²SCAN_eV": -0.41, "of_which_the_change_from_the_perfect_film_eV": -0.77, "shift_with_the_hole_eV": {"r²SCAN": -0.3, "LAK": -0.29, "HSE06": -0.3}}, {"line": "Zn 2p of atom 67", "is": "the nearest metal to an H on metal", "neighbours": "O at 1.97, 2.00 and 2.03 Å; H at 1.62 Å; nearest metal Zn at 2.70 Å", "from_the_defect_Å": 1.62, "in_the_perfect_film": "O at 1.89, 1.93, 2.01 and 2.04 Å; nearest metal Zn at 3.07 Å", "moved_from_there_Å": 0.94, "initial-state_shift_in_r²SCAN_eV": 0.71, "of_which_the_change_from_the_perfect_film_eV": 0.56, "shift_with_the_hole_eV": {"r²SCAN": 0.4, "LAK": 0.36, "HSE06": 0.41}}, {"line": "In 3d of atom 42", "is": "a metal with a share of the trapped electrons", "neighbours": "O at 2.14, 2.15 and 2.22 Å; nearest metal Zn at 2.69 Å", "from_the_defect_Å": 3.23, "in_the_perfect_film": "O at 2.08, 2.14, 2.17, 2.23, 2.30 and 2.32 Å; nearest metal In at 3.06 Å", "moved_from_there_Å": 1.92, "s_electrons_gained_in_r²SCAN": 0.27, "initial-state_shift_in_r²SCAN_eV": 0.45, "of_which_the_change_from_the_perfect_film_eV": 0.73, "shift_with_the_hole_eV": {"r²SCAN": -0.17, "LAK": -0.21, "HSE06": -0.25}}], "other_atoms_within_4_Å": {"columns": "the atom (and its neighbours), its distance from the defect in Å, its initial-state shift in r²SCAN, and the change in that from the perfect film, in eV", "rows": ["Zn 54 (3 O and 1 H, was 4 O) 1.67 0.51 0.49", "O 144 (In4, was In3Zn) 2.11 0.17 0.56", "In 13 (5 O) 2.48 0.41 0.18", "In 45 (5 O) 2.49 0.48 0.42", "O 78 (In3Zn) 2.71 0.54 0.19", "O 84 (In2Zn2) 2.75 0.09 0.10", "O 153 (In3Zn) 2.77 -0.05 -0.05", "O 141 (In2Zn2) 2.81 -0.15 -0.01", "O 119 (In3) 2.97 0.03 0.07", "O 95 (In3Zn) 3.17 0.26 -0.08", "O 114 (In3Zn) 3.21 0.15 0.48", "O 163 (In3Zn) 3.25 0.32 0.15", "O 105 (In4, was In3) 3.67 0.12 -0.09", "In 9 (5 O) 3.71 0.09 -0.01", "Zn 57 (5 O) 3.78 0.15 0.05", "In 24 (6 O) 3.90 -0.26 0.12", "O 136 (In4) 3.95 -0.27 -0.03", "In 35 (6 O) 3.96 -0.19 -0.13"]}, "initial-state_shifts_in_r²SCAN_of_the_cell's_95_O": {"mean_change_from_the_perfect_film_of_the_12_within_4_Å_eV": 0.04, "greatest_eV": {"here": 0.62, "at_the_same_sites_in_the_perfect_film": 0.73}, "number_over_+0.8_eV": {"here": 0, "at_the_same_sites_in_the_perfect_film": 0}}, "rough_addition_to_the_shifts_beside_the_defect_if_it_were_alone,_with_no_background_or_free_carriers,_as_a_point_charge_in_the_film's_calculated_static_permittivity_eV": -0.18, "mean_seconds_for_one_hole_on_16_vCPUs,_with_the_last_two_starting_from_r²SCAN's_orbitals": {"the start in PBEsol": 227, "r²SCAN": 505, "LAK": 459, "HSE06": 2271}, "run_times": ["r²SCAN ground state, with core levels and field gradients, in VASP, 2 runs (168 atoms): 639 to 785 s each on 16 vCPUs (AMD EPYC, Intel Xeon).", "single points with a core hole in r²SCAN, then LAK, then HSE06, in VASP, 3 runs (168 atoms): 3,261 to 3,760 s each on 16 vCPUs (AMD EPYC).", "LAK ground state, with core levels and field gradients, in VASP (168 atoms): 890 s on 16 vCPUs (AMD EPYC).", "HSE06 ground state, with core levels and field gradients, in VASP (168 atoms): 3,844 s on 16 vCPUs (AMD EPYC)."]}